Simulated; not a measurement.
{"formula": "SrZrO3", "space_group": "P4/mbm", "property": "Bader charges", "method": {"name": "r²SCAN, with Bader's analysis of the density", "program": "our DFT code", "known_error": "In our tests on over 100 crystals, our DFT code's and VASP's mean charges of an element differed by 0.01 e in the median, and by about 0.3 e at most, in perchlorates, where our DFT code's match a calculation with all the electrons."}, "notes": ["A Bader charge is not an oxidation state: in a salt it's usually smaller, and in an alloy it also counts how the atoms share the space.", "Our own script averages the atoms' charges, and gives any maximum of the density on a bond between two like atoms of a non-metal or metalloid to those atoms.", "The remaining notes are on the crystal's structure and ground state.", "The gap in r²SCAN is typically 20 to 30% too narrow, by our tests."], "values": {"mean_charges_e": {"Sr": 1.63, "Zr": 2.65, "O": -1.43}, "mean_basin_volumes_Å3": {"Sr": 16.8, "Zr": 9.8, "O": 14.4}}, "structure": {"cell": {"a": 5.775, "c": 4.185}, "sites": [["Sr", "2c", 0, 0.5, 0.5], ["Zr", "2a", 0, 0, 0], ["O", "2b", 0, 0, 0.5], ["O", "4g", 0.1941, 0.6941, 0]], "relaxed_in": "r²SCAN", "starting_structure": "a calculated one from the Materials Project"}, "ground_state": {"method": "r²SCAN", "program": "our DFT code", "energy_above_hull_meV_per_atom": 17, "magnetic_order": "none"}, "notes_on_the_results": {"notes": ["The remaining notes are on the crystal's structure and ground state.", "The crystal lies 17 meV per atom above another structure of this formula, a measured one (COD 1528398) in space group Pnma."]}, "run_times": {"this_property": ["Our DFT code, r²SCAN single point with Bader charges (10 atoms, 300 k-points): 10 s on 4 vCPUs (AMD EPYC)."]}}